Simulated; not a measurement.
{"material": "amorphous Hf₆₁Al₂₂Si₁₇ oxynitride with 38% N", "family": "amorphous high-κ oxides", "design": {"base": "Hf", "second": "Al", "second_percent": 22, "third": "Si", "third_percent": 17, "fourth": null, "fourth_percent": 0, "nitrogen": 38}, "nominal_atomic_percent": {"Al": 8.5, "Hf": 23.57, "N": 23.32, "O": 38.05, "Si": 6.57}, "method": "One cell of this glass, which learned potentials quenched from the melt and DFT then relaxed. One cell's values scatter about the glass's. Springs kept the hot anions from pairing. So fast a quench leaves more disorder than a real glass has, and the composition may really crystallise or unmix. VASP then calculated the cells in r²SCAN+rVV10 at one k-point, without spin. A cell counts as relaxed if no force is over 0.15 eV/Å. A learned potential proposes how the ions follow a strain or a field, and directions in which it slides are pinned. That can leave one cell's modulus a fifth too high. The moduli are Voigt's averages, an upper bound. Neighbours are counted within 1.32 times the cation's usual distance to its three nearest anions, and their means are over the cations. The mean bond length averages each kind of bond's median. The formation energy is from the elements' crystals and molecules, whose runs had their own cutoff and k-meshes, with no correction. The electrons' responses are plain r²SCAN's. The spectrum is of independent electrons on a finer mesh, with the empty bands raised by HSE06's shift. Tauc's line is fitted where α is 30,000 to 200,000 per cm, and no gap is given where it ends well below the cells' lowest transitions. The index is at 633 nm, from ε∞ in a finite field, with that spectrum's dispersion.", "check_against_measurements": {"summary": "Against measurements on dense films and bulk glasses of oxides and oxynitrides, this method's mean error, and its root-mean-square error in a change, were: density 1% low and 5% (45 cases); Young's modulus 18% low and 21% (29 cases); index 1% high and 3% (34 cases); dielectric constant κ 3% low and 37% (76 cases); Tauc gap 13% low and 23% (31 cases, and 1 with no value). Over amorphous materials of all sorts, they were 1% high and 2% for 50 bond lengths, and 1% high and 13% for 53 coordination numbers. No formation energy or thermal conductivity was compared.", "properties": {"density": {"bar": "met", "least_change_taken_as_resolved": "12%"}, "Young's modulus": {"bar": "missed, with an error in a change of 21% (23% among films), against a bar of 11% and 64% for predicting no change", "least_change_taken_as_resolved": "26%"}, "refractive index": {"bar": "missed, with an error in a change of 4.1% among films, against a bar of 3.5% and 19% for predicting no change", "least_change_taken_as_resolved": "7%"}, "dielectric constant κ": {"bar": "missed, with an error in a change of 37% (45% among films), against a bar of 15% and 90% for predicting no change", "least_change_taken_as_resolved": "57%"}, "Tauc gap": {"bar": "missed, with an error in a change of 23%, against a bar of 9% and 39% for predicting no change", "least_change_taken_as_resolved": "26%"}, "mean bond length": {"bar": "missed, with an error in a change of 2.7% among films, against a bar of 2% and 22% for predicting no change", "least_change_taken_as_resolved": "4%"}, "mean coordination number": {"bar": "missed, with an error in a change of 13% (15% among films), against a bar of 10% and 69% for predicting no change", "least_change_taken_as_resolved": "17%"}}}, "atoms_in_the_cell": {"Al": 9, "Hf": 23, "N": 23, "O": 37, "Si": 6}, "density_g_per_cm3": 7.376, "youngs_modulus_gpa": 143.809, "mean_coordination": 5.105, "mean_bond_length_angstrom": 2.017, "formation_energy_ev_per_atom": -2.687, "bulk_modulus_gpa": 121.379, "shear_modulus_gpa": 55.203, "failures": [], "structure_from_the_learned_potential": {"cubic_cell_side_angstrom": 10.734, "positions_angstrom": {"Al": [[0.289, 4.235, 3.459], [6.268, 3.344, 1.487], [6.851, 4.737, 5.718], [1.328, 6.394, 8.084], [8.103, 9.816, 4.739], [8.371, 4.767, 3.003], [4.341, 5.502, 7.317], [7.721, 9.658, 10.679], [9.354, 1.6, 5.201]], "Hf": [[7.143, 6.927, 7.967], [0.663, 9.252, 4.315], [3.174, 3.375, 2.434], [1.335, 1.659, 4.336], [9.313, 4.278, 8.09], [6.442, 2.033, 3.958], [1.715, 0.18, 1.374], [10.397, 9.063, 7.816], [1.085, 3.245, 10.287], [7.486, 6.658, 0.166], [9.313, 1.522, 2.347], [2.272, 7.393, 2.146], [0.541, 1.373, 7.599], [3.29, 10.154, 6.886], [3.557, 5.449, 10.454], [5.246, 5.712, 3.006], [9.859, 6.671, 5.669], [3.742, 10.09, 3.742], [6.332, 3.828, 9.505], [7.923, 0.873, 8.035], [1.939, 4.422, 6.022], [4.726, 9.014, 10.278], [4.004, 1.76, 10.061]], "N": [[8.188, 0.799, 3.993], [10.254, 2.638, 3.88], [1.701, 7.203, 4.158], [2.101, 9.331, 2.588], [5.126, 3.578, 2.946], [7.853, 5.49, 9.168], [2.712, 1.435, 2.812], [9.762, 0.279, 8.8], [0.151, 1.675, 0.59], [2.804, 6.37, 6.794], [0.536, 7.01, 1.022], [5.78, 2.369, 0.098], [8.894, 8.184, 10.62], [4.852, 5.166, 8.995], [0.46, 9.769, 0.134], [0.232, 5.37, 6.887], [3.797, 8.769, 5.497], [3.055, 3.372, 0.34], [7.82, 3.059, 2.445], [1.962, 3.933, 4.072], [0.439, 7.707, 9.013], [6.276, 2.966, 5.824], [6.293, 7.803, 9.617]], "O": [[5.181, 2.359, 8.314], [6.961, 10.519, 9.347], [8.79, 7.774, 7.132], [0.176, 0.208, 3.035], [7.924, 2.844, 8.738], [6.345, 9.493, 1.126], [9.295, 2.343, 6.775], [8.893, 5.609, 1.499], [4.202, 6.22, 4.541], [7.037, 5.3, 4.047], [7.945, 10.423, 6.434], [1.589, 2.456, 6.259], [6.556, 7.085, 2.06], [4.192, 1.133, 6.273], [4.536, 8.436, 2.682], [9.451, 8.625, 4.44], [3.586, 0.035, 0.323], [0.552, 4.402, 1.704], [5.294, 0.549, 3.576], [8.744, 0.234, 0.678], [6.841, 8.989, 3.873], [0.094, 3.066, 8.573], [10.62, 0.43, 5.677], [1.988, 5.228, 9.298], [0.468, 8.218, 6.21], [4.22, 9.762, 8.567], [5.909, 5.972, 6.618], [9.774, 5.388, 3.967], [3.883, 3.877, 6.613], [3.489, 7.538, 0.095], [3.487, 5.626, 1.915], [2.16, 10.602, 5.001], [10.293, 4.803, 10.167], [2.128, 1.808, 9.064], [8.38, 5.229, 6.433], [6.201, 4.959, 0.712], [1.427, 10.238, 7.668]], "Si": [[3.077, 7.237, 5.27], [10.161, 0.332, 10.496], [10.64, 8.168, 10.605], [10.425, 5.543, 0.874], [6.153, 8.617, 2.506], [4.874, 2.531, 6.711]]}}, "structure_relaxed_by_dft": {"cubic_cell_side_angstrom": 10.693, "positions_angstrom": {"Al": [[0.281, 4.229, 3.435], [6.21, 3.302, 1.467], [6.857, 4.725, 5.678], [1.328, 6.352, 8.09], [8.08, 9.758, 4.729], [8.325, 4.768, 2.962], [4.332, 5.454, 7.279], [7.695, 9.65, 10.657], [9.3, 1.588, 5.187]], "Hf": [[7.124, 6.913, 7.866], [0.679, 9.235, 4.334], [3.161, 3.328, 2.408], [1.327, 1.661, 4.346], [9.289, 4.29, 8.074], [6.433, 1.995, 3.911], [1.717, 0.18, 1.394], [10.354, 9.047, 7.803], [1.111, 3.257, 10.241], [7.387, 6.65, 0.125], [9.293, 1.536, 2.338], [2.247, 7.362, 2.14], [0.511, 1.382, 7.575], [3.281, 10.176, 6.881], [3.588, 5.396, 10.443], [5.203, 5.687, 3.014], [9.867, 6.664, 5.619], [3.741, 10.085, 3.755], [6.31, 3.792, 9.464], [7.842, 0.905, 8.004], [1.949, 4.405, 5.985], [4.719, 9.012, 10.239], [4.028, 1.609, 9.937]], "N": [[8.17, 0.769, 3.959], [10.2, 2.648, 3.895], [1.672, 7.151, 4.182], [2.094, 9.296, 2.63], [5.106, 3.55, 2.946], [7.789, 5.486, 9.111], [2.736, 1.391, 2.852], [9.697, 0.296, 8.777], [0.157, 1.679, 0.592], [2.802, 6.348, 6.823], [0.507, 6.985, 1.03], [5.75, 2.302, 0.077], [8.824, 8.162, 10.57], [4.813, 5.058, 8.939], [0.449, 9.728, 0.145], [0.25, 5.355, 6.858], [3.786, 8.736, 5.557], [3.074, 3.326, 0.324], [7.777, 3.048, 2.426], [1.948, 3.895, 4.04], [0.419, 7.663, 8.988], [6.32, 2.951, 5.774], [6.185, 7.751, 9.495]], "O": [[5.245, 2.278, 8.221], [6.923, 10.482, 9.327], [8.781, 7.773, 7.075], [0.202, 0.235, 3.041], [7.936, 2.846, 8.734], [6.286, 9.414, 1.099], [9.261, 2.331, 6.758], [8.808, 5.588, 1.439], [4.161, 6.169, 4.565], [7.007, 5.298, 4.016], [7.904, 10.396, 6.411], [1.613, 2.45, 6.255], [6.483, 7.037, 2.032], [4.241, 1.124, 6.117], [4.495, 8.386, 2.743], [9.439, 8.591, 4.415], [3.589, 0.008, 0.435], [0.516, 4.369, 1.669], [5.343, 0.487, 3.424], [8.711, 0.235, 0.701], [6.835, 8.9, 3.867], [0.129, 3.091, 8.52], [10.573, 0.426, 5.669], [1.979, 5.216, 9.331], [0.496, 8.214, 6.208], [4.191, 10.114, 8.665], [5.883, 5.923, 6.573], [9.736, 5.396, 3.915], [3.896, 3.837, 6.551], [3.492, 7.521, 0.123], [3.451, 5.592, 1.937], [2.166, 10.575, 5.034], [10.224, 4.803, 10.087], [2.131, 1.792, 9.038], [8.36, 5.264, 6.409], [6.111, 4.921, 0.688], [1.43, 10.217, 7.658]], "Si": [[3.053, 7.21, 5.296], [10.124, 0.341, 10.464], [10.572, 8.138, 10.572], [10.352, 5.527, 0.845], [6.103, 8.567, 2.51], [4.912, 2.512, 6.631]]}}, "run_times": ["melt and quench on the learned potential PET-MAD-S 1.6 (with VASP's single points, to correct its pressure), 6 runs (96 to 101 atoms): 3,044 to 4,038 s each on 4 vCPUs (Intel Xeon).", "r²SCAN+rVV10 relaxation in VASP, 6 runs (96 to 101 atoms): 240 to 3,306 s each on 16 vCPUs (AMD EPYC, Intel Xeon).", "r²SCAN response to a field in VASP, 4 runs (96 to 101 atoms): 897 to 4,258 s each on 16 vCPUs (AMD EPYC, Intel Xeon).", "r²SCAN+rVV10 force constants in VASP, 4 runs (96 to 101 atoms): 452 to 1,312 s each on 16 vCPUs (AMD EPYC, Intel Xeon).", "r²SCAN+rVV10 elastic constants in VASP, 6 runs (96 to 101 atoms): 728 to 1,534 s each on 16 vCPUs (AMD EPYC, Intel Xeon).", "HSE06 levels in VASP, 4 runs (96 to 101 atoms): 210 to 350 s each on 16 vCPUs (AMD EPYC).", "r²SCAN optical spectrum in VASP, 4 runs (96 to 101 atoms): 488 to 1,264 s each on 16 vCPUs (AMD EPYC, Intel Xeon)."]}